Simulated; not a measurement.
{"title": "Br₂ replacing H on (*Si)₃SiH, on Si(111), with one H on each top Si atom", "sort": "exchange of an end group", "process": "chemical etching, by neutral molecules or atoms in a vacuum, with no ions, light or solvent", "equation": "(*Si)₃SiH + Br₂(g) → (*Si)₃SiBr + HBr(g)", "notation": "A star marks an atom that is bound to the rest of the solid, a dot a dangling bond, and (g) one molecule or atom in the gas.", "surface": "Si(111), with one H on each top Si atom.", "molecules": ["Br₂, bromine"], "series": [{"series": "A molecule breaks one of a surface atom's bonds (the proton's relay: none; the surface: Si(111), with one H on each top Si atom; the site: 1; the bond: to H; the atom's end groups: H; the atom's bonds to the solid: 3)", "what_changes": "the etchant", "here": "Br₂"}, {"series": "A molecule breaks one of a surface atom's bonds (the etchant: Br₂; the proton's relay: none; the atom's end groups: H; the atom's bonds to the solid: 3; the kind of bond: an end group's)", "what_changes": "the surface and its site", "here": "Si(111), with one H on each top Si atom; site 1; (*Si)₃SiH; bond to H"}], "method": {"slab": "The slab was cut from the bulk crystal, with 3 bilayers and an H-capped back. The lowest bilayer and its H are held. For this record DFT relaxed all but the 27 held atoms of the slab's 72 (Si₅₄H₁₈), in a periodic cell of 11.53 by 11.53 Å at 120° (1.15 nm²) that is 27.5 Å high.", "dft": "Plane-wave PAW DFT, with a cutoff of 510 eV (around which the plane waves fade out), a 2×2 mesh of k-points shifted from Γ by 0.5 and 0.5 of a step, Gaussian smearing of 0.01 eV and a dipole correction. Each gas is one molecule in a box, at the same cutoff. Structures were converged on r²SCAN+rVV10's own forces, to 0.03 eV/Å unless a doubt says otherwise, by our optimiser, in which a learned potential only chooses the next point. Each energy is then a single point with a search for lower electronic states, magnetic ones included. The values in HSE06-D3(BJ), rev-vdW-DF2 and RPBE are such single points on r²SCAN+rVV10's structures, and not those methods' own minima or saddles. RPBE has no dispersion term, so can put a state that dispersion binds, as it does a large adsorbed molecule, far too high.", "search": "Paths were searched with the potential PET-MAD (PET-MAD-S 1.6, learned from r²SCAN without spin), with D3(BJ) added. From 1 choice of reacting atoms it relaxed 107 poses with the bonds half made, tried to climb from 13 of them to saddles, and drove the bonds from 10 other starts, and found 3 paths, repeats included. One of the lowest paths was then tried in DFT. Each saddle has a negative curvature in DFT, and was followed down on both sides. A lower path, or another reaction altogether, may exist. Any barrier between the gas and the path's start wasn't searched for in DFT. Beside those counts, a second search from 34 new starts, with another learned potential, offered DFT no further path. Paths that begin after some other reaction were refused. The lowest product was also sought by a second search, from new starts.", "zero_point_terms": "They are harmonic, from the vibrations of 9 atoms at and around the reacting bonds, with all the others held.", "warnings": "The optimiser's points go through the program's interface for dynamics, which can warn of a trajectory's energy whenever the search jumps to an unrelated structure. A real change of electronic state at a given structure shows against its single point, and is then listed as a doubt."}, "known_errors": ["Where 17 saddles from the same search were set against experiments, mostly for small molecules on silicon and metals, r²SCAN+rVV10's energy from the gas was off by 0.38 eV on average (70% of their mean size), and too low in 16. Against seven measured activation energies of eliminations from silanes, halodisilanes and germanes in the gas, r²SCAN+rVV10 with zero-point terms was off by 0.18 eV on average (8%), and missed our mark on the changes between like reactions (0.28 eV off, or about 100% of their mean size). On those molecules ωB97M-V (7%) and CCSD(T) (5%) met our marks. The highest step of one atom's removal didn't predict the measured activation energies of eight whole etches of Si and SiO₂, and missed our mark. Three of those, all by halogens or their atoms, had a stage for which no path to a stable product was found, and the other five were off by 0.8 eV on average (about 80%).", "In a random 44 steps with a whole barrier, a harder search from another seed moved that by a mean 0.04 eV (3%), and lowered no highest saddle by over 0.05 eV, but in two it found only a barrier 0.3 or 0.5 eV (5 or 48%) higher. Of eight with a partial or stray path, it lowered one by 1.05 eV (75% of those barriers' mean). Of 11 with no barrier, it gave a saddle in one. ", "Energies are electronic ones, extrapolated to no smearing, with no zero-point, thermal or entropy terms and no spin–orbit coupling. They hold for this slab and coverage, and the slab's size wasn't varied for this case."], "doubts": ["In this step both of the molecule's halves form new bonds. A step in which one atom is taken and the rest escapes as a radical wasn't searched, and may be easier.", "Some of these results are doubtful; see the notes after them."], "reacting_bonds": {"mechanism_searched": "The reacting Si atom gains Br, and the H atom from which it parts gains Br.", "site_and_mechanism": "directly", "bonds_to_form": ["Si46–Br73", "H64–Br74"], "bonds_to_break": ["Br73–Br74", "Si46–H64"]}, "outcome": "One saddle was found on the path. After that the atoms had to be dragged into the product's bonding, and fell out of it when they were let go, so the path's end is no minimum. The path's end lies 0.58 eV above the saddle, so the whole step needs more than its barrier.", "values": [{"quantity": "barrier, for a part of the step", "definition": "The energy of the saddle less that of the path's start.", "eV": {"r²SCAN+rVV10": 0.67, "HSE06-D3(BJ)": 0.86, "rev-vdW-DF2": 0.62, "RPBE": 0.73}, "agreement": "The slab's 3 methods with dispersion span 0.24 eV, or 36% of r²SCAN+rVV10's value.", "zero_point_term_to_add_eV": {"r²SCAN+rVV10": -0.04}}, {"quantity": "saddle's energy from the gas, for a part of the step", "definition": "The energy of the saddle less that of the reactants apart. It's negative where the saddle lies below the gas's level.", "eV": {"r²SCAN+rVV10": 0.35, "HSE06-D3(BJ)": 0.49, "rev-vdW-DF2": 0.28, "RPBE": 0.87}, "agreement": "The slab's 3 methods with dispersion agree on the sign, and span 0.21 eV, or 60% of r²SCAN+rVV10's value. RPBE, without dispersion, has the same sign as r²SCAN+rVV10.", "zero_point_term_to_add_eV": {"r²SCAN+rVV10": -0.04}}, {"quantity": "largest rise, with further reactions", "definition": "Each method's own largest rise from one state to a later one, between the reactants and the products, among the states that it calculated. In r²SCAN+rVV10 it's from the path's start to the products apart. It isn't that of the equation as written, since other bonds have changed too (in the surface after the step, Si40–H70 formed, and Si40–Si52 and Si46–Br73 parted).", "eV": null, "withheld_because": ["The surface after the step isn't the equation's product, since Si46–Br73 parted again as it relaxed."]}, {"quantity": "adsorption energy", "definition": "The energy of the path's start less that of the reactants apart. It's negative where the gas binds, before it reacts. Only places near the reacting sites were searched.", "eV": {"r²SCAN+rVV10": -0.32, "HSE06-D3(BJ)": -0.37, "rev-vdW-DF2": -0.34, "RPBE": 0.14}, "agreement": "The slab's 3 methods with dispersion agree on the sign, and span 0.05 eV, or 16% of r²SCAN+rVV10's value. RPBE, without dispersion, has the opposite sign to r²SCAN+rVV10.", "zero_point_term_to_add_eV": {"r²SCAN+rVV10": 0.0}}, {"quantity": "reaction energy, with further reactions", "definition": "The energy of the products apart less that of the reactants apart. It's negative where the step releases energy. The surface after was relaxed from this path's end, and may not be in its lowest form. It isn't that of the equation as written, since other bonds have changed too (in the surface after the step, Si40–H70 formed, and Si40–Si52 and Si46–Br73 parted).", "eV": null, "withheld_because": ["The surface after the step isn't the equation's product, since Si46–Br73 parted again as it relaxed."]}, {"quantity": "reaction energy to the lowest product found", "definition": "The same equation's energy, to the lowest product of a separate search over sites and conformers, which a learned potential proposed and DFT relaxed. No path to that product was calculated. This case's series take this value. Its route or site: directly. In it Si46 is bonded to Br73, Si37, Si45 and Si43; Br73 is bonded to Si46.", "eV": {"r²SCAN+rVV10": -2.01, "HSE06-D3(BJ)": -2.05, "rev-vdW-DF2": -1.85, "RPBE": -1.65}, "agreement": "The slab's 3 methods with dispersion agree on the sign, and span 0.20 eV, or 10% of r²SCAN+rVV10's value. RPBE, without dispersion, has the same sign as r²SCAN+rVV10."}], "notes": ["Where two minima follow each other on the path, the saddle between them wasn't located. They can differ in conformation or in bonding.", "No rate is given, since the barrier or the vibrations that were calculated don't support one."], "states": {"about": "All of these are r²SCAN+rVV10's, unless a key names another method. An atom's number is its place in the cell, and a bonded neighbour is any atom within about 1.3 times the sum of the covalent radii, which at a saddle can be a mere contact. Energies count from the surface before the step, with any arriving gas far away. An imaginary wavenumber is from DFT's curvature along a direction that the optimiser's model gave, so its size is a lower limit. Stiff vibrations are the harmonic ones above 1300 cm⁻¹, of the atoms around the reacting bonds alone. Bader's charges are left out where their basins were doubtful, and on a slab with covalent bonds between like atoms, where their signs can mislead. Löwdin's are on another scale, and are too positive by the electrons that their orbitals miss, as their mean shows. A slab's gap and edges are those of the whole thin slab at its k-points, surface states and underside included, so they aren't the material's own. Those points omit Γ, so they can overstate even the slab's gap, and serve only to compare states. Where a molecule has no bound empty level, its LUMO is a state of its box. The dipole is the whole cell's, and is positive where its positive end is on top.", "in_order": [{"state": "the surface before the step", "is": "a minimum", "lengths_Å": {"Si46–H64": 1.49}, "stiff_vibrations_per_cm": [2146, 2150], "bonded_neighbours_Å": {"Si46": "H64 1.49, Si45 2.34, Si37 2.35, Si43 2.35", "H64": "Si46 1.49"}, "loewdin_charges_e": {"Si46": 0.15, "H64": -0.05, "mean of all atoms": 0.04}, "gap_eV": {"r²SCAN+rVV10": 1.42, "HSE06-D3(BJ)": 1.85}, "band_edges_from_the_vacuum_eV": {"r²SCAN+rVV10": {"highest_filled": -5.04, "lowest_empty": -3.62}, "HSE06-D3(BJ)": {"highest_filled": -5.27, "lowest_empty": -3.42}}, "dipole_e_Å": 0.0}, {"state": "the arriving gas", "is": "a molecule of Br₂", "lengths_Å": {"Br73–Br74": 2.29}, "bonded_neighbours_Å": {"Br73": "Br74 2.29", "Br74": "Br73 2.29"}, "loewdin_charges_e": {"Br73": 0.03, "Br74": 0.03, "mean of all atoms": 0.03}, "homo_lumo_gap_eV": {"r²SCAN+rVV10": 2.65, "HSE06-D3(BJ)": 3.71}}, {"state": "the path's start", "is": "a minimum", "energy_eV": -0.32, "lengths_Å": {"Si46–Br73": 3.85, "H64–Br74": 3.37, "Br73–Br74": 2.36, "Si46–H64": 1.49}, "stiff_vibrations_per_cm": [1871, 2174], "bonded_neighbours_Å": {"Si46": "H64 1.49, Si37 2.34, Si45 2.35, Si43 2.35", "H64": "Si46 1.49", "Br73": "Br74 2.36", "Br74": "Br73 2.36"}, "loewdin_charges_e": {"Si46": 0.16, "H64": -0.04, "Br73": 0.04, "Br74": -0.08, "mean of all atoms": 0.04}, "gap_eV": {"r²SCAN+rVV10": 1.08, "HSE06-D3(BJ)": 1.64}, "dipole_e_Å": -0.26}, {"state": "the saddle", "is": "a saddle", "energy_eV": 0.35, "lengths_Å": {"Si46–Br73": 3.65, "H64–Br74": 3.04, "Br73–Br74": 2.72, "Si46–H64": 1.49}, "angles_deg": {"Br74–Br73–Si46": 82, "H64–Si46–Br73": 55, "Br73–Br74–H64": 64, "Si46–H64–Br74": 136}, "imaginary_wavenumber_per_cm": 335, "stiff_vibrations_per_cm": [1904, 2181], "bonded_neighbours_Å": {"Si46": "H64 1.49, Si37 2.35, Si45 2.35, Si43 2.36", "H64": "Si46 1.49", "Br73": "Si52 2.36, Br74 2.72", "Br74": "Br73 2.72"}, "loewdin_charges_e": {"Si46": 0.17, "H64": -0.01, "Br73": -0.04, "Br74": -0.38, "mean of all atoms": 0.04}, "gap_eV": {"r²SCAN+rVV10": 1.08, "HSE06-D3(BJ)": 1.45}, "dipole_e_Å": -0.86, "other_bonds_since_the_reactants": "Si52–Br73 formed"}, {"state": "intermediate 1", "is": "a minimum", "energy_eV": -0.32, "lengths_Å": {"Si46–Br73": 4.11, "H64–Br74": 3.13, "Br73–Br74": 4.09, "Si46–H64": 1.49}, "other_bonds_since_the_reactants": "Si40–H70, Si45–Br74 and Si52–Br73 formed, and Si30–Si45 and Si40–Si52 parted"}, {"state": "the path's end", "is": "no minimum, but the point to which the atoms were dragged", "energy_eV": 0.93, "lengths_Å": {"Si46–Br73": 2.79, "H64–Br74": 1.44, "Br73–Br74": 4.42, "Si46–H64": 2.72}, "other_bonds_since_the_reactants": "Si40–H70 and Si52–Br73 formed, and Si40–Si52 parted"}, {"state": "the surface after the step", "is": "a minimum", "lengths_Å": {"Si46–Br73": 4.15}, "stiff_vibrations_per_cm": [2043], "bonded_neighbours_Å": {"Si46": "Si37 2.36, Si43 2.37, Si45 2.38", "Br73": "Si52 2.22"}, "loewdin_charges_e": {"Si46": -0.19, "Br73": -0.14, "mean of all atoms": 0.04}, "gap_eV": {"r²SCAN+rVV10": 1.16, "HSE06-D3(BJ)": 1.56}, "band_edges_from_the_vacuum_eV": {"r²SCAN+rVV10": {"highest_filled": -5.11, "lowest_empty": -3.95}, "HSE06-D3(BJ)": {"highest_filled": -5.32, "lowest_empty": -3.76}}, "dipole_e_Å": -0.14, "other_bonds_since_the_reactants": "Si40–H70 and Si52–Br73 formed, and Si40–Si52 parted"}, {"state": "the leaving gas", "is": "a molecule of HBr", "lengths_Å": {"H64–Br74": 1.42}, "stiff_vibrations_per_cm": [2637], "bonded_neighbours_Å": {"H64": "Br74 1.42", "Br74": "H64 1.42"}, "loewdin_charges_e": {"H64": 0.22, "Br74": -0.14, "mean of all atoms": 0.04}, "homo_lumo_gap_eV": {"r²SCAN+rVV10": 6.8, "HSE06-D3(BJ)": 7.32}}]}, "structures": {"about": "Positions in Å of the reacting groups and the atoms that hold them, with the vacuum along +z. The minima and saddles are r²SCAN+rVV10's. The slab is periodic in its plane, so two bonded atoms may be printed a cell apart.", "the path's start": "Si37 5.77 5.55 13.75; Si43 1.94 5.55 13.79; Si45 3.84 2.22 13.78; Si46 3.86 4.44 14.54; Si52 -0.02 4.45 14.47; H64 3.94 4.47 16.03; Br73 1.26 3.71 17.29; Br74 2.86 2.79 18.75", "the saddle": "Si37 5.76 5.55 13.75; Si43 1.94 5.60 13.75; Si45 3.82 2.24 13.81; Si46 3.85 4.46 14.56; Si52 0.19 4.33 14.63; H64 3.91 4.51 16.04; Br73 1.02 3.85 16.79; Br74 2.97 2.72 18.32", "the surface after the step": "Si37 5.65 5.51 13.80; Si43 2.17 5.53 13.79; Si45 3.86 2.33 13.81; Si46 3.90 4.41 14.96; Si52 0.43 4.24 14.61; Br73 0.20 4.28 16.82"}, "notes_on_the_results": {"doubts": ["By intermediate 1, Si30–Si45 and Si40–Si52 parted too. The equation doesn't show that, and the energies include it.", "By the surface after the step, Si40–H70 formed, and Si46–Br73 parted too. The equation doesn't show that, and the energies include it."]}, "run_times": ["search for the step's paths with the learned potential PET-MAD and D3(BJ) (74 atoms): 1,506 s on 16 vCPUs (Intel Xeon).", "starts for a second search with the learned potential PET-MAD and D3(BJ) (74 atoms): 257 s on 8 vCPUs (AMD EPYC).", "searches for saddles and their ends with a learned potential, and not DFT (74 atoms): 95 s on one shared H100.", "r²SCAN+rVV10 relaxation, with the learned potential PET-MAD choosing the steps, 7 runs (72 to 74 atoms): 28 to 87 s each on 16 vCPUs (AMD EPYC, Intel Xeon).", "r²SCAN+rVV10 single point, with a search for lower electronic states, 11 runs (72 to 74 atoms): 38 to 152 s each on 16 vCPUs (AMD EPYC, Intel Xeon).", "r²SCAN+rVV10 relaxation of a molecule in the DFT code, with the learned potential PET-MAD choosing the steps, 2 runs (2 atoms): 9 to 12 s each on 8 vCPUs (AMD EPYC).", "r²SCAN+rVV10 single point of a molecule in the DFT code, with a search for lower electronic states, 2 runs (2 atoms): 12 to 27 s each on 8 vCPUs (AMD EPYC, Intel Xeon).", "r²SCAN+rVV10 search for saddles and their ends in the DFT code, with the learned potential PET-MAD choosing the steps (74 atoms): 1,091 s on 16 vCPUs (Intel Xeon).", "search for the lowest product with the learned potential PET-MAD and D3(BJ) (74 atoms): 100 s on 16 vCPUs (AMD EPYC).", "first guesses at the step's saddles with the learned potential PET-MAD and D3(BJ) (74 atoms): 248 s on 16 vCPUs (AMD EPYC).", "relaxations with a learned potential, and not DFT (72 atoms): 11 s on one shared H100.", "checks of the proposed structures with the learned potential PET-MAD and D3(BJ) (74 atoms): 16 s on 8 vCPUs (AMD EPYC).", "rev-vdW-DF2 single point, with a search for lower electronic states, 2 runs (72 atoms): 29 to 75 s each on 16 vCPUs (AMD EPYC, Intel Xeon).", "RPBE single point, with a search for lower electronic states, 2 runs (72 atoms): 24 to 45 s each on 16 vCPUs (AMD EPYC, Intel Xeon).", "HSE06-D3(BJ) single point, with a search for lower electronic states, 2 runs (72 atoms): 14 to 15 s each on one H200.", "ωB97M-V single point, with a search for lower electronic states (72 atoms): 33 s on one H200.", "rev-vdW-DF2 single point of a molecule in the DFT code, with a search for lower electronic states, 2 runs (2 atoms): 9 to 19 s each on 8 vCPUs (AMD EPYC, Intel Xeon).", "RPBE single point of a molecule in the DFT code, with a search for lower electronic states, 2 runs (2 atoms): 5 to 12 s each on 8 vCPUs (AMD EPYC, Intel Xeon).", "HSE06-D3(BJ) single point of a molecule in the DFT code, with a search for lower electronic states, 2 runs (2 atoms): 8 to 22 s each on 8 vCPUs (AMD EPYC, Intel Xeon).", "rev-vdW-DF2 single points on 3 structures in the DFT code, with a search for lower electronic states (74 atoms): 132 s on 16 vCPUs (AMD EPYC).", "RPBE single points on 3 structures in the DFT code, with a search for lower electronic states (74 atoms): 159 s on 16 vCPUs (Intel Xeon).", "HSE06-D3(BJ) single points on 3 structures in the DFT code, with a search for lower electronic states (74 atoms): 47 s on one H200.", "r²SCAN+rVV10 force constants by finite differences in the DFT code, 4 runs (72 to 74 atoms): 231 to 412 s each on 16 vCPUs (AMD EPYC).", "r²SCAN+rVV10 force constants by finite differences in the DFT code, 2 runs (2 atoms): 21 to 40 s each on 8 vCPUs (AMD EPYC, Intel Xeon)."]}